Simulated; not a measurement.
{"formula": "BeTe", "space_group": "P6_3mc", "property": "point defect", "of": {"defect": "interstitial Cu"}, "method": {"name": "HSE06 supercell at one k-point, with the atoms held where r²SCAN left them after a search in PBEsol, and corrected for its size", "program": "VASP 6.6.1, with our DFT code for the band gap and the permittivities, and pydefect 0.10.1 for the correction"}, "notes": ["Charges from +3 to −1 were calculated, in a supercell of 48 atoms whose images lie 10.3 Å apart. There, at one mean-value k-point, away from Γ, VASP relaxed 13 defect structures with PBEsol, and then, with r²SCAN, the best at each charge that the defect held. A relaxation stops, often at its first step in the second functional, once it is predicted to gain under 4 meV more in the first or 8 meV in the second, and that gain is counted. One that runs out of steps may have up to 50 meV left. The size correction (after Kumagai and Oba) uses a static permittivity of 7.9 to 8.3 by axis.", "Where Cu has a partly filled d or f shell, its levels are less sure, since its structures and spins come from semilocal functionals, and a hybrid too can misplace such a shell.", "Each charge's spin was chosen at a k-point that splits degenerate levels, and in PBEsol unless another came close there, so a higher one may be the true one. Only the nearest neighbours are listed, so longer bonds may be left out.", "The remaining notes are on the crystal's structure and ground state.", "The gap in r²SCAN is typically 20 to 30% too narrow, by our tests.", "With spin–orbit coupling a gap in r²SCAN is usually too narrow, so it needn't be nearer the real one than the gap without."], "caution": "Some of these results are doubtful; see the notes after them.", "structure": {"cell": {"a": 3.987, "c": 6.582}, "sites": [["Be", "2b", "1/3", "2/3", 0], ["Te", "2b", "1/3", "2/3", 0.3736]], "relaxed_in": "r²SCAN", "starting_structure": "a calculated one from the Materials Project"}, "values": {"host_band_gap_eV": 2.92, "stable_charges": [1, 0, -1], "transition_levels": [{"charges": "+1/0", "above_valence_band_eV": 2.08, "below_conduction_band_eV": 0.84}, {"charges": "0/-1", "above_valence_band_eV": 2.43, "below_conduction_band_eV": 0.48}]}, "ground_state": {"method": "r²SCAN", "program": "our DFT code", "energy_above_hull_meV_per_atom": 6, "magnetic_order": "none"}, "notes_on_the_results": {"notes": ["VASP then ran HSE06 on three of the defect's structures and on the perfect cell, with the atoms held. Those are the states that were stable in r²SCAN or might become so, with any other spin that lay lowest in PBEsol but that neither of the two could hold, and the hybrid hasn't tested any other charge. The valence-band top is the perfect cell's highest level, moved by r²SCAN's step from its k-point to the true top, and the gap of 2.9 eV is HSE06's by our DFT code. These values leave out spin–orbit coupling, which narrows the ground state's gap by 0.29 eV.", "As the Fermi level rises through the gap, the defect's charge goes from +1 to 0, then −1. (+1/0) lies 2.08 eV above the valence-band top and 0.84 eV below the conduction-band bottom. (0/−1) lies 2.43 eV above the valence-band top and 0.48 eV below the conduction-band bottom.", "Counting from the valence-band top, the study from r²SCAN's energies, in the same gap, has (+1/0) at 1.99 eV; (0/−1) at 2.41 eV.", "At a charge of +1, it has 3 Be at 2.36 Å and 3 Te at 2.58 Å. At a charge of 0, with one unpaired electron and 37% of the atoms' spin on one Cu, it has 3 Be at 2.30 Å and 3 Te at 2.68 Å. At a charge of −1, it has 3 Be at 2.29 Å.", "HSE06 often makes so wide a gap too narrow, by a few tenths of an eV or, in the widest, by over 2 eV, so levels may lie further from one edge or both than is given, and one just inside the true gap may be missed.", "The remaining notes are on the crystal's structure and ground state.", "The crystal lies 6 meV per atom above another structure of this formula, one from the Materials Project in space group F-43m."], "on_the_method": {"known_error": "This sort of defect wasn't checked systematically, but donors' levels deeper than 0.1 eV were 0.3 eV from measured ones on average, and anion vacancies' 0.5 eV."}}, "run_times": {"this_property": ["Our DFT code, r²SCAN single point (4 atoms, 144 k-points): 3 s on 4 vCPUs (AMD EPYC).", "Our DFT code, HSE06 single point (4 atoms, 144 k-points): 9 s on 16 vCPUs (AMD EPYC).", "Our DFT code, r²SCAN single point with band energies (4 atoms, 320 k-points, bands at 4 k-points): 8 s on 4 vCPUs (AMD EPYC).", "Our DFT code, r²SCAN DFPT Γ-point phonons, permittivity and Born charges with their ground state (4 atoms, 144 k-points, 600-point k-mesh for the density and further k-points of its own for the field's response): 31 s on 4 vCPUs (AMD EPYC).", "pydefect, finite-size charge corrections, 15 runs: 2 to 3 s each on 4 vCPUs (AMD EPYC), summing to 34 s.", "Its runs, timed or not, include those on the perfect crystal, and the semilocal search for the defect's structures."]}}